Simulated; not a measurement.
{"formula": "Sc2GeS", "space_group": "R-3m", "property": "surface energy and work function", "of": {"face": "(1 0 -1 1)", "termination": "half a plane of S, with Sc at 0.80 Å beneath it as cut"}, "method": {"name": "r²SCAN on a slab", "program": "dft", "known_error": "In our r²SCAN tests, work functions were 0.2 eV too low on average and up to 0.7 (37 faces of 16 crystals), and five elements' mean surface energies within 21% of measurement; compounds' are untested."}, "notes": ["The surface stress is rough: in our test on one face of a metal, it went from 0.8 to 1.9 N/m with the mesh and the thickness.", "The cut leaves half of one plane on each side, and a face that ends in a whole plane can have very different values.", "The cut breaks 12.4 Sc–S (2.69 Å) and 8.3 Sc–Ge (2.69 Å) bonds per nm², for the two new faces together.", "The slab is bare and stoichiometric. A learned potential (PET-OMat) chose its cut and starting positions, from which r²SCAN relaxed it. A reconstruction may have been missed, and no other thickness was tried."], "structure": {"cell": {"a": 3.78, "c": 18.884}, "sites": [["Sc", "6c", 0, 0, 0.2502], ["Ge", "3a", 0, 0, 0], ["S", "3b", 0, 0, 0.5]], "relaxed_in": "r²SCAN", "starting_structure": "a calculated one from the Alexandria database", "slab": {"atoms": 40, "thickness_A": 16.1, "surface_cell": {"a": 6.66, "b": 7.56, "gamma": 73.5}}}, "values": {"surface_energy_J_per_m2": 1.26, "work_function_eV": 4.36, "tensile_surface_stress_averaged_over_directions_N_per_m": 0.3, "outer_atoms_move_out_from_slab_middle_A": {"S": -0.08}}, "ground_state": {"method": "r²SCAN", "program": "dft", "energy_above_hull_meV_per_atom": 24, "magnetic_order": "none"}, "notes_on_the_results": {"notes": ["Another cut of this face gives 1.54 J/m²."]}, "run_times": {"this_property": ["The learned potential PET-OMat, first guess at the structure, which DFT may not use (4 atoms): 9 s on 4 vCPUs (Intel Xeon).", "The learned potential PET-OMat, screening and relaxations of candidate slabs, 3 runs (at most 112 atoms): from 26 s (1 face) to 1.8 min (13 faces) on 16 vCPUs (AMD EPYC), summing to 3.0 min.", "r²SCAN relaxation in a fixed cell (24 atoms, 50 k-points, cell with vacuum, 5 steps): 74 s on 4 vCPUs (Intel Xeon 6975P-C).", "r²SCAN single point (24 atoms, 120 k-points, cell with vacuum): 33 s on 16 vCPUs (Intel Xeon).", "r²SCAN single point (4 atoms, 3,000 k-points): 38 s on 4 vCPUs (AMD EPYC 9R45).", "r²SCAN relaxation in a fixed cell, 3 runs (cell with vacuum): from 17 s (16 atoms, 60 k-points, 4 steps) to 63 s (40 atoms, 30 k-points, 5 steps) on 16 vCPUs (AMD EPYC), summing to 2.3 min.", "r²SCAN single point, 6 runs: from 19 s (16 atoms, 135 k-points, cell with vacuum) to 83 s (40 atoms, 72 k-points, cell with vacuum) on 16 vCPUs (AMD EPYC), summing to 4.0 min.", "Together these used 2.8 vCPU-hours.", "These runs were for 4 cuts of its faces together."]}}